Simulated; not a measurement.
{"formula": "Sc3NiPt2", "space_group": "P-3m1", "property": "orbital make-up of the electronic states", "method": {"name": "r²SCAN, with Löwdin's projections of the states", "program": "our DFT code", "known_error": "In our tests on 61 crystals, our DFT code and VASP agreed within 0.05 eV on a centre and 1 point on a share nine times in ten, but another choice of orbitals often changes a share by 10 to 60% of itself, and typically moves a centre by 0.1 eV, or by 0.3 for an early metal's d and 0.7 for a metal's p."}, "notes": ["Our DFT code projects the states on free atoms' orbitals, made orthogonal by Löwdin's method, and our own script averages over energy, so counts and shares are approximate.", "A shell's centre is the mean energy of the middle 80% of its filled states, over all its element's atoms, and its marks are the means around their 10% and 90% points. Its count includes its share of the bonds, so a formally empty shell has one too.", "Energies are from the Fermi level, and states are counted down to −12 eV, or −17 for Sc 3d. A shell may have gaps between its marks, so its centre is a mean and needn't be a level. Weight in a distant band can pull a mark far out, and the centre too.", "Densities of states are of both spins, and are converged to about 5%, except beside narrow peaks and in dips. Those at the Fermi level are averaged over about 0.1 eV, so beside a steep edge they take in its tail.", "The rest of the states lies in shells that aren't named, such as most elements' outer s, or in no orbital, as between the atoms. Most metals' empty p shells aren't projected on, so their neighbours' counts and shares take in part of that weight.", "The d shell of Sc is wide enough to take in part of the neighbours' states, so its weight in the filled states and at the Fermi level can be too high.", "These states are calculated without spin–orbit coupling, which would split Pt 5d."], "values": {"filled_shells": {"Sc 3d": {"electrons_per_atom": 1.8, "centre_eV": -2.81, "lower_mark_eV": -5.0, "upper_mark_eV": -0.4}, "Ni 3d": {"electrons_per_atom": 8.9, "centre_eV": -1.82, "lower_mark_eV": -2.7, "upper_mark_eV": -1.0}, "Pt 5d": {"electrons_per_atom": 9.0, "centre_eV": -4.01, "lower_mark_eV": -4.9, "upper_mark_eV": -2.6}}, "states_at_the_fermi_level_per_eV_per_atom": 0.58, "mean_states_per_eV_per_atom_in_ranges_from_the_fermi_level": {"−1.5 to 0 eV": 0.54, "−0.3 to 0 eV": 0.54, "0 to 0.3 eV": 0.64, "0 to 1.5 eV": 0.97}, "shares_at_the_fermi_level_percent": {"Sc 3d": 43, "Ni 3d": 15, "Pt 5d": 13, "the rest": 29}, "states_at_the_fermi_level_per_eV_per_atom_of_its_element": {"Sc 3d": 0.5, "Ni 3d": 0.53, "Pt 5d": 0.23}}, "structure": {"cell": {"a": 4.585, "c": 11.252}, "sites": [["Sc", "2c", 0, 0, 0.2458], ["Sc", "2d", "1/3", "2/3", 0.0817], ["Sc", "2d", "1/3", "2/3", 0.5867], ["Ni", "2d", "1/3", "2/3", 0.8314], ["Pt", "1a", 0, 0, 0], ["Pt", "1b", 0, 0, 0.5], ["Pt", "2d", "1/3", "2/3", 0.3262]], "relaxed_in": "r²SCAN", "starting_structure": "a calculated one from the Alexandria database"}, "ground_state": {"method": "r²SCAN", "program": "our DFT code", "energy_above_hull_meV_per_atom": 5, "magnetic_order": "none"}, "notes_on_the_results": {"notes": ["Within 1.5 eV of the Fermi level the density of states, per eV and atom and averaged over about 0.1 eV, is highest (1.54) at +1.40 eV. Within 1.5 eV of the Fermi level it is lowest (0.37) at −1.05 eV."]}, "run_times": {"this_property": ["Our DFT code, r²SCAN single point with density of states (12 atoms, 324 k-points, 1,734-point k-mesh for the density of states): 16 s on 16 vCPUs (AMD EPYC)."]}}